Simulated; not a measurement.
{"title": "Selective deposition: binding and first reactions of PhNMe₂ [N,N-dimethylaniline] on amorphous SiO₂ with 4.1 OH per nm²", "series": [{"series": "Selective deposition: PhNMe₂ [N,N-dimethylaniline] on each surface", "what_changes": "the surface"}, {"series": "Selective deposition: each inhibitor on amorphous SiO₂ with 4.1 OH per nm²", "what_changes": "the inhibitor"}], "method": {"slab": "The slab was cut from a glass that the learned potential PET-MAD-S 1.6 quenched from the melt, and that r²SCAN+rVV10 relaxed to zero stress. Its lower part is held, and the cut bonds there are capped with H or OH. That potential chose which silanols to condense, and annealed the top, and r²SCAN+rVV10 then chose among several forms. For this record DFT relaxed all but the 34 held atoms of the slab's 101 (Si₂₉H₁₂O₆₀), in a periodic cell of 12.05 by 12.04 Å at 91° (1.45 nm²) that is 32.5 Å high.", "dft": "Plane-wave PAW DFT, with a cutoff of 540 eV (around which the plane waves fade out), the Γ point alone, Gaussian smearing of 0.01 eV and a dipole correction. Each gas is one molecule in a box, at the same cutoff. Structures were converged on r²SCAN+rVV10's own forces, to 0.03 eV/Å unless a doubt says otherwise, by our optimiser, in which a learned potential only chooses the next point. Each energy is then a single point with a search for lower electronic states, magnetic ones included. The values in HSE06-D3(BJ), optB88-vdW, rev-vdW-DF2 and ωB97M-V are such single points on r²SCAN+rVV10's structures, and not those methods' own minima or saddles.", "search_for_poses": "Poses of the whole molecule were proposed by the learned potential PET-MAD-S 1.6.0 and another learned potential, from 240 starts and by brief heating. DFT relaxed 6 of the lowest. The bound state is the lowest that stayed whole, of those and of the reactions' own starts, and a lower one may exist.", "search_for_reactions": "None of the sorts of reaction that we search suits this molecule and face, so only its binding was calculated. That doesn't show that it can't react.", "states": "All of these are r²SCAN+rVV10's, unless a key names another method. An atom's number is its place in the cell, and a bonded neighbour is any atom within about 1.3 times the sum of the covalent radii, which at a saddle can be a mere contact. An imaginary wavenumber is from DFT's curvature along a direction that the optimiser's model gave, so its size is a lower limit. A slab's gap and edges are those of the whole thin slab at its k-points, surface states and underside included, so they aren't the material's own. Where a molecule has no bound empty level, its LUMO is a state of its box. The dipole is the whole cell's, and is positive where its positive end is on top. Positions are those of the molecule and the atoms that hold it, with the vacuum along +z."}, "known_errors": ["This method's transition states missed our check against measurements: r²SCAN+rVV10 put 18 of 19, mostly of small molecules on silicon and metals, lower against the gas than experiments do, and was off by 0.38 eV on average (76% of their mean size, or 3.7 decades in a rate at 250 °C), and rev-vdW-DF2 by 0.30 eV (59%). A second check judged r²SCAN+rVV10's mean errors by pass marks that we fixed beforehand. Its measurements are mostly of small molecules, and its desorptions mostly of weakly bound ones, near 200 K. The 55 free-energy barriers to desorption from metals were 22% off, mostly too high, which passes, but is no better than guessing one value for all (rev-vdW-DF2 was 30% off, mostly too low, and misses). Without Au and Ag r²SCAN+rVV10's error is 32%, which would miss. The 31 on bare oxides and graphite were 18% off, which passes (rev-vdW-DF2 was 29% off, and misses). The 20 prefactors of desorption were 1.5 decades off, mostly too high, which only just passes, but is no better than guessing one value for all. The 16 free-energy barriers to a first reaction on metals were 26% off, mostly too low, which misses (rev-vdW-DF2 was 26% off, mostly too low, and misses). The 14 free-energy barriers to a layer's decomposition on metals were 51% off, mostly too high, which misses, and is no better than guessing one value for all (rev-vdW-DF2 was 50% off, and misses). The worst was four times too high, in a perfect layer that left its fragments no free site, and 3 more layers gave no value. The 10 chances that a precursor reacts at a collision were 4.2 decades off, too high in 8, which misses, and is no better than guessing one value for all (rev-vdW-DF2 was 4.0 decades off, too high in 8, and misses). About half of those references are our estimates from the dose that saturates a face, whereas the calculation is for its best site. The 12 chances that H₂ or CH₄ reacts at a collision with a metal were 1.6 decades off, too high in 12, which passes (rev-vdW-DF2 was 1.0 decades off, too high in 10, and passes). The 43 full layers' densities were 27% off, which misses. On metals the outcome was right for 42 of 43 molecules that react on heating, and 18 of 27 that leave whole, which misses. Another 5 of its slowest cases hadn't ended. No rate was checked for a precursor of Mo, Ru or Hf, on a native oxide, or for any precursor on a layer.", "In r²SCAN+rVV10, 39 bound states moved by 0.02 eV on average (1% of the binding), and by 0.2 eV at most. The tops of 34 fastest reactions moved by 0.11 eV (11% of the barrier): four were lower by 0.1 to 0.5 eV, and three were higher, the worst by 0.8 and 1.2 eV. Once a slower reaction's top fell by 0.5 eV, which made it the fastest. Both searches share their potentials and their rules for sites, so they can miss the same path.", "Outside the rates, energies are electronic ones, extrapolated to no smearing, with no zero-point, thermal or entropy terms and no spin–orbit coupling. They hold for this slab and coverage, and the slab's size wasn't varied for this case.", "The face is one ideal slab, without steps, defects or impurities other than any that its description names, and it carries one such molecule in each cell.", "These are calculated steps on ideal slabs, and no forecast of whether or where a film grows, even where the methods agree. A rule that we built on such steps called 22 of 50 published cases of selective deposition rightly (44%), where always saying “no selectivity” gets 25.", "The SiO₂ slab isn't in its lowest form. The values here count from the slab as it was prepared, unless they say otherwise."], "doubts": ["This is one patch of 1.5 nm² of one glass, whose sites differ from each other and from other patches'. It has strained small rings, and hollows about 5 Å deep."], "binding": {"value": {"quantity": "adsorption energy, which is negative where it binds. With its sign turned it's the barrier to desorption, if none lies in the way of adsorption", "eV": {"r²SCAN+rVV10": -1.1, "HSE06-D3(BJ)": -1.19, "optB88-vdW": -1.33, "rev-vdW-DF2": -1.02, "ωB97M-V": -1.12}, "agreement": "The slab's 5 methods with dispersion agree on the sign, and span 0.31 eV, or 28% of r²SCAN+rVV10's value."}, "relaxed_poses_above_the_lowest_in_r²SCAN+rVV10_eV": "0.00, 0.01, 0.01, 0.06, 0.06, 0.06. These are the relaxations' own energies, before any search for a lower magnetic state.", "shortest_distances_Å": {"its C to the face's H": 2.24}, "states": {"the surface alone": {"bonded_neighbours_Å": {"H93": "O92 0.96", "H101": "O100 0.96"}, "bader_charges_e": {"H93": 0.61, "H101": 0.62}, "gap_eV": {"r²SCAN+rVV10": 6.22, "HSE06-D3(BJ)": 7.34}, "band_edges_from_the_vacuum_eV": {"r²SCAN+rVV10": {"highest_filled": -8.15, "lowest_empty": -1.93}, "HSE06-D3(BJ)": {"highest_filled": -9.09, "lowest_empty": -1.75}}, "dipole_e_Å": -0.49}, "the free molecule": {"bonded_neighbours_Å": {"N103": "C105 1.38, C104 1.45, C102 1.45", "C108": "H119 1.08, C107 1.39, C109 1.39", "C110": "H121 1.08, C109 1.39, C105 1.41"}, "bader_charges_e": {"N103": -1.19, "C108": -0.02, "C110": -0.03}, "homo_lumo_gap_eV": {"r²SCAN+rVV10": 4.02, "HSE06-D3(BJ)": 4.66}}, "the bound molecule": {"bonded_neighbours_Å": {"H93": "O92 0.96", "H101": "O100 0.97", "N103": "C105 1.37, C102 1.45, C104 1.45", "C108": "H119 1.08, C109 1.39, C107 1.40", "C110": "H121 1.08, C109 1.39, C105 1.42"}, "bader_charges_e": {"H93": 0.62, "H101": 0.63, "N103": -1.2, "C108": -0.06, "C110": -0.07, "sum over the atoms from the gas": 0.08}, "gap_eV": {"r²SCAN+rVV10": 3.34, "HSE06-D3(BJ)": 4.02}, "dipole_e_Å": -0.51}}, "vibrations": {"method": "r²SCAN+rVV10, harmonic, with imaginary wavenumbers written as negative", "moving_atoms": "C8H11N", "zero_point_energy_less_the_reactants_eV": 0.04, "wavenumbers_per_cm": [3202, 3197, 3177, 3158, 3151, 3138, 3128, 3073, 3070, 2996, 2980, 1636, 1590, 1541, 1518, 1502, 1479, 1478, 1471, 1467, 1431, 1383, 1374, 1359, 1253, 1216, 1192, 1181, 1141, 1115, 1111, 1073, 1050, 1007, 993, 976, 956, 876, 827, 780, 756, 721, 628, 552, 524, 477, 428, 419, 302, 282, 194, 185, 160, 127, 100, 92, 72, 45, 36, 35]}, "positions_Å": "O92 11.26 0.72 15.76; H93 11.66 1.54 16.08; O100 11.15 5.32 15.88; H101 11.96 4.94 16.26; C102 15.90 6.57 16.07; N103 15.66 5.30 15.40; C104 16.68 4.87 14.46; C105 14.88 4.36 16.02; C106 14.90 3.01 15.61; C107 14.13 2.06 16.27; C108 13.30 2.40 17.34; C109 13.27 3.73 17.75; C110 14.04 4.70 17.11; H111 14.96 7.07 16.30; H112 16.47 7.21 15.40; H113 16.47 6.45 16.99; H114 17.45 4.26 14.93; H115 17.14 5.76 14.03; H116 16.23 4.30 13.64; H117 15.54 2.69 14.81; H118 14.19 1.03 15.94; H119 12.76 1.65 17.89; H120 12.66 4.03 18.59; H121 14.02 5.71 17.49"}, "rates": {"about": "Rates are by transition-state theory, from each named method's energies on r²SCAN+rVV10's structures, with a value for each temperature. The spread is the range of the methods' logarithms. rev-vdW-DF2 and optB88-vdW are close kin, so their agreement shows little. Gases are ideal, with their translation, rigid rotation, symmetry number and spin. Calculated vibrations are r²SCAN+rVV10's harmonic ones, of the whole molecule and of the surface's light atoms that it engages. A small imaginary one counts as real, and any under 50 cm⁻¹ is raised to that. Every site is taken to cover 0.2 nm², to match the calculated one, to ignore its neighbours and to trap each molecule that strikes it while it's empty. Desorption follows from that by detailed balance. “At once” marks a constant over kT/h, about 10¹³ s⁻¹, where this theory fails and no spread is given. Tunnelling, other conformers and a weakly bound molecule's free gliding are left out, so the spread isn't the whole error. These are single steps on an ideal face, and not rates of growth.", "celsius": [150, 250, 350, 450], "gas_pressure_Pa": 10, "log10_collisions_with_a_site_per_second": [4.4, 4.3, 4.3, 4.3], "the_whole_molecule": {"vibrations": "calculated", "entropy_of_adsorption_J_per_mol_K_at_250_C_and_1_bar": -182, "desorption": {"log10_prefactor_per_second_at_250_C": 17.6, "arrhenius_activation_energy_eV_at_250_C": {"r²SCAN+rVV10": 0.98, "rev-vdW-DF2": 0.9, "optB88-vdW": 1.21, "HSE06-D3(BJ)": 1.07, "ωB97M-V": 1.0}, "log10_rate_constant_per_second": {"r²SCAN+rVV10": [5.9, 8.1, 9.6, 10.7], "rev-vdW-DF2": [6.9, 8.9, 10.3, 11.3], "optB88-vdW": [3.2, 6.0, 7.8, 9.1], "HSE06-D3(BJ)": [4.8, 7.3, 8.9, 10.1], "ωB97M-V": [5.7, 8.0, 9.5, 10.6], "spread": [3.7, 2.9, 2.5, 2.2]}}, "log10_share_of_sites_taken_if_it_did_not_react": {"r²SCAN+rVV10": [-1.5, -3.8, -5.4, -6.5], "rev-vdW-DF2": [-2.5, -4.6, -6.0, -7.0], "optB88-vdW": [0.0, -1.7, -3.5, -4.9], "HSE06-D3(BJ)": [-0.6, -2.9, -4.6, -5.8], "ωB97M-V": [-1.3, -3.6, -5.2, -6.3], "spread": [2.5, 2.9, 2.5, 2.1]}}}, "run_times": ["placing of the adsorbate's starts, by geometry alone: 6 s on 4 vCPUs (Intel Xeon).", "relaxations with a learned potential, and not DFT, 2 runs (121 atoms): 1 to 42 s each on one shared H100.", "anneals by molecular dynamics, and relaxations with a learned potential, and not DFT (121 atoms): 34 s on one shared H100.", "search for poses with the learned potential PET-MAD-S 1.6.0 and D3 (121 atoms): 1,832 s on 16 vCPUs (Intel Xeon).", "r²SCAN+rVV10 relaxation, with the learned potential PET-MAD choosing the steps, 8 runs (101 to 121 atoms): 36 to 94 s each on 16 vCPUs (AMD EPYC, Intel Xeon).", "r²SCAN+rVV10 single point, with a search for lower electronic states, 3 runs (101 to 121 atoms): 47 to 95 s each on 16 vCPUs (AMD EPYC).", "r²SCAN+rVV10 relaxation of a molecule in the DFT code, with the learned potential PET-MAD choosing the steps (20 atoms): 29 s on 8 vCPUs (AMD EPYC).", "r²SCAN+rVV10 single point of a molecule in the DFT code, with a search for lower electronic states (20 atoms): 52 s on 8 vCPUs (AMD EPYC).", "r²SCAN+rVV10 force constants by finite differences in the DFT code, 3 runs (121 atoms): 511 to 610 s each on 16 vCPUs (AMD EPYC, Intel Xeon).", "r²SCAN+rVV10 force constants by finite differences in the DFT code (20 atoms): 625 s on 8 vCPUs (AMD EPYC).", "rev-vdW-DF2 single point, with a search for lower electronic states, 2 runs (101 to 121 atoms): 30 to 50 s each on 16 vCPUs (AMD EPYC).", "optB88-vdW single point, with a search for lower electronic states, 2 runs (101 to 121 atoms): 29 to 43 s each on 16 vCPUs (AMD EPYC).", "HSE06-D3(BJ) single point, with a search for lower electronic states (101 atoms): 13 s on one H200.", "ωB97M-V single point, with a search for lower electronic states (101 atoms): 31 s on one H200.", "rev-vdW-DF2 single point of a molecule in the DFT code, with a search for lower electronic states (20 atoms): 24 s on 8 vCPUs (AMD EPYC).", "optB88-vdW single point of a molecule in the DFT code, with a search for lower electronic states (20 atoms): 27 s on 8 vCPUs (AMD EPYC).", "HSE06-D3(BJ) single point of a molecule in the DFT code, with a search for lower electronic states (20 atoms): 11 s on one H100.", "ωB97M-V single point of a molecule in the DFT code, with a search for lower electronic states (20 atoms): 16 s on one H100.", "HSE06-D3(BJ) single point, with a search for lower electronic states (121 atoms): 17 s on one H100.", "ωB97M-V single point, with a search for lower electronic states (121 atoms): 33 s on one H100."]}